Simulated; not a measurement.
{"formula": "Mg3RhIn2", "space_group": "Cmmm", "property": "electric field gradients and quadrupole couplings", "method": {"name": "r²SCAN", "program": "dft", "known_error": "In our tests on 74 crystals, 83 quadrupole couplings of various elements lay typically 10% from the measured ones, and within 25% four times in five, though small ones can be far off."}, "notes": ["Spin–orbit coupling is left out, which can move the gradients at and beside In. In our tests it moved some heavy elements' by next to nothing, and Bi's in Bi₂Se₃ by over half."], "caution": "Some of these results are doubtful; see the notes after them.", "structure": {"cell": {"a": 4.343, "b": 13.082, "c": 8.285}, "sites": [["Mg", "4k", 0, 0, 0.237], ["Mg", "8n", 0, 0.3224, 0.2012], ["Rh", "4i", 0, 0.1527, 0], ["In", "2b", 0.5, 0, 0], ["In", "2c", 0.5, 0, 0.5], ["In", "4j", 0, 0.1691, 0.5]], "relaxed_in": "r²SCAN", "starting_structure": "a calculated one from the Alexandria database"}, "values": {"sites": null}, "ground_state": {"method": "r²SCAN", "program": "dft", "energy_above_hull_meV_per_atom": 56, "magnetic_order": "none"}, "notes_on_the_results": {"notes": ["The gradients are for atoms at rest. Vzz is the tensor's principal value of largest size, in 10²¹ V/m², and η its asymmetry. C_Q is the size of eQVzz/h, for ¹¹⁵In, which has spin 9/2 and Q = +772 mb (Stone, IAEA, INDC(NDS)-0833, 2021). A site's number counts its element's sites in the structure's order. None is given as a value, since a gradient at In didn't settle.", "At In1, Vzz = +10.2 along c and η = 0.05, so ¹¹⁵In has C_Q = 190 MHz and its highest NQR line at 31.6 MHz.", "At In2, Vzz = +4.70 along b and η = 0.87, so ¹¹⁵In has C_Q = 87.8 MHz and its highest NQR line at 13.7 MHz. A coarser mesh of k-points changes it by 24%.", "The gradient at In3 didn't settle, since its Vzz of about −1.57 changes by 0.74 on a coarser mesh of k-points.", "By Löwdin's projections, In1's p orbital along the axis of Vzz holds 1.04 electrons, and the two across it 1.09 each on average; In2's p orbital along the axis of Vzz holds 0.78 electrons, and the two across it 0.97 each on average. These counts move charge from anions to cations, so they compare only between sites with like neighbours, and to about 0.03 electron. In our tests an imbalance of under 0.2 electron followed the gradient poorly.", "Vzz at other sites: Mg1 +0.51, Mg2 −0.61 (with η = 0.85, so of unsure sign), Rh −2.36.", "At another element's site that isn't called unsure, a coarser mesh of k-points may change the gradient by up to a quarter, or by 0.04 × 10²¹ V/m² where it is small.", "The remaining notes are on the crystal's structure and ground state.", "The crystal's relaxation began in space group P2/m with 12 atoms in the primitive cell, and ended within 0.03 Å of the higher symmetry of space group Cmmm."]}, "run_times": {"this_property": ["r²SCAN single point with electric field gradients, 2 runs (12 atoms): 9 s (400 k-points) and 17 s (750 k-points) on 16 vCPUs (AMD EPYC).", "r²SCAN single point (12 atoms, 400 k-points): 13 s on 16 vCPUs (AMD EPYC).", "Together these used 10 vCPU-minutes."]}}